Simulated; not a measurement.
{"formula": "Cs2NaTlCl4", "space_group": "P2/m", "property": "relaxed structure and formation energy", "method": {"name": "r²SCAN+rVV10", "program": "our DFT code"}, "notes": ["A learned potential took the relaxation's first steps, and DFT finished it. No distortion of lower symmetry was looked for, except any that an order of spins or orbitals brings, so the crystal may be unstable against one.", "The values with spin–orbit coupling rest on a further run, with no atom moved. All the others leave it out. In our tests on six compounds, our DFT code and VASP differed by 0.01 eV per atom on average in the coupling's effect on the formation energy.", "The hull is built from a list of measured and predicted phases of these elements, in the same method. Most of those were relaxed by a learned potential and then loosely by DFT, which in a few left the potential's cell as it was.", "Without spin–orbit coupling, which lowers free atoms of Tl, Pb, Bi and Po, the cohesive energy is too high.", "A label such as Cs1 counts that element's sites, in the structure's order.", "The formation energy is relative to bcc Cs, bcc Na, hcp Tl and Cl₂ molecules.", "Our list of phases has no other structure of this formula, so none was compared.", "Without spin–orbit coupling, the gap in r²SCAN+rVV10 of a halide of Tl or Pb is typically about 10% too narrow.", "With spin–orbit coupling a gap in r²SCAN+rVV10 is usually too narrow, so it needn't be nearer the real one than the gap without."], "structure": {"cell": {"a": 7.909, "b": 4.515, "c": 7.955, "beta": 108.7}, "sites": [["Cs", "1a", 0, 0, 0], ["Cs", "1e", 0.5, 0.5, 0], ["Na", "1f", 0, 0.5, 0.5], ["Tl", "1g", 0.5, 0, 0.5], ["Cl", "2m", 0.2204, 0, 0.7074], ["Cl", "2n", 0.24, 0.5, 0.2879]], "relaxed_in": "r²SCAN+rVV10", "before_relaxation": {"source": "a calculated one from the Alexandria database", "space_group": "P2/m", "cell": {"a": 8.068, "b": 4.671, "c": 8.099, "beta": 109.05}, "sites": [["Cs", "1a", 0, 0, 0], ["Cs", "1e", 0.5, 0.5, 0], ["Na", "1f", 0, 0.5, 0.5], ["Tl", "1g", 0.5, 0, 0.5], ["Cl", "2m", 0.2257, 0, 0.7133], ["Cl", "2n", 0.2407, 0.5, 0.2847]]}}, "values": {"formation_energy_eV_per_atom": -1.937, "energy_above_hull_meV_per_atom": 74, "cohesive_energy_eV_per_atom": 3.22, "band_gap_eV": 3.9, "gap_is_direct": false, "least_direct_gap_eV": 4.04, "density_g_per_cm3": 3.92, "volume_Å3_per_atom": 33.63, "magnetic_order": "none", "formation_energy_with_spin_orbit_eV_per_atom": -1.915, "band_gap_with_spin_orbit_eV": 3.73, "least_direct_gap_with_spin_orbit_eV": 3.87, "dimensions_of_bonding": 3, "is_polar": false, "nearest_neighbours_Å": {"Na–Cl": 2.92, "Tl–Cl": 3.15, "Cs–Cl": 3.33}, "neighbours": {"Cs1": "6 Cl (2 at 3.33 and 4 at 3.34 Å) [CsCl₆ octahedron, angles 80 to 100°]", "Cs2": "6 Cl (4 at 3.48 and 2 at 3.53 Å) [CsCl₆ octahedron, angles 81 to 99°]", "Na": "6 Cl (2 at 2.92 and 4 at 3.00 Å) [NaCl₆ octahedron, angles 82 to 98°]", "Tl": "6 Cl at 3.15 Å [TlCl₆ octahedron, angles 80 to 100°]", "Cl1": "2 Na at 3.00 Å, 1 Tl at 3.15 Å and 3 Cs (1 at 3.33 and 2 at 3.48 Å)", "Cl2": "1 Na at 2.92 Å, 2 Tl at 3.15 Å and 3 Cs (2 at 3.34 and 1 at 3.53 Å)"}, "lowest_mixture_of_other_formulas": [{"formula": "CsCl", "space_group": "Pm-3m", "share_of_atoms": 0.5, "formation_energy_eV_per_atom": -2.341, "structure_is_from": "the Materials Project"}, {"formula": "NaCl", "space_group": "Fm-3m", "share_of_atoms": 0.25, "formation_energy_eV_per_atom": -2.147, "structure_is_from": "the Materials Project"}, {"formula": "TlCl", "space_group": "Pm-3m", "share_of_atoms": 0.25, "formation_energy_eV_per_atom": -1.214, "structure_is_from": "the Materials Project"}], "energy_above_that_mixture_meV_per_atom": 74}, "notes_on_the_results": {"notes": ["Through its 6 Cl, Na shares edges with 2 Na and 4 Tl. Through its 6 Cl, Tl shares edges with 4 Na and 2 Tl. That count leaves out Cs.", "No moments survive from a start with parallel spins.", "The band gap is indirect, from the zone-boundary point k = (0, 0.5, 0.5) to the zone-boundary point k = (0, 0, 0.5). The least direct gap lies at the zone-boundary point k = (0, 0, 0.5). Here k is in the reciprocal axes of the conventional cell."], "on_the_method": {"known_error": "On compounds with a large volume per atom in our tests, it missed measured formation enthalpies by 0.06 eV per atom and volumes by 1.7% on average. Its competing phases and elements may have used any of our builds. Put on one zero, their energies agreed within 0.13 meV per atom in nine of ten, but about one magnetic run in fifty ended in another state."}}, "run_times": {"relaxation_and_ground_state": ["The learned potential PET-MAD, first guess at the structure, which DFT may not use (8 atoms): 14 s on 4 vCPUs (AMD EPYC).", "Our DFT code, r²SCAN+rVV10 single point, 2 runs (8 atoms, 32 k-points): 7 s and 12 s (spin-polarised) on 4 vCPUs (Intel Xeon).", "Our DFT code, r²SCAN+rVV10 relaxation (8 atoms, 32 k-points, 6 steps): 23 s on 4 vCPUs (Intel Xeon).", "Our DFT code, r²SCAN+rVV10 relaxation (8 atoms, 128 k-points, 2 steps): 9 s on 16 vCPUs (Intel Xeon).", "Our DFT code, r²SCAN+rVV10 single point with band energies (8 atoms, 32 k-points, bands at 102 k-points): 7 s on 16 vCPUs (Intel Xeon).", "Our DFT code, r²SCAN+rVV10 single point with band energies, 2 runs (8 atoms, 32 k-points): 10 s (bands at 33 k-points) and 11 s (bands at 22 k-points) on 4 vCPUs (Intel Xeon).", "Our DFT code, r²SCAN+rVV10+SOC single point with band energies, 2 runs (8 atoms, 32 k-points): 10 s (with a search for the band edges over many further k-points) and 11 s (bands at 12 k-points) on 16 vCPUs (Intel Xeon).", "Together these used 15 vCPU-minutes."]}}